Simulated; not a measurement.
{"series": "A molecule breaks one of its bonds on a bare surface (the surface: bare W(110))", "what_changes": "the etchant", "about": "These values are gathered from the members' own records, and the series may have further members that aren't given here. A pair of members is compared in the methods that have both. The methods disagree on it if two put it in opposite orders, each by more than any stated margin, and it's otherwise too close to tell if one is within that margin. Signs are counted likewise. A percentage is null where the mean size is within the margin. Agreement between methods doesn't show that they're right.", "quantities": [{"quantity": "the barrier from the lowest earlier minimum on the surface to the saddle, in eV", "methods_and_checks": ["Plane-wave PAW DFT on slabs in the DFT code, with no zero-point terms. A learned potential proposed the structures, r²SCAN+rVV10 converged them, and any other method is a single point on those. This sort of step hasn't been checked against measurements. Where 17 saddles from the same search were set against experiments, mostly for small molecules on silicon and metals, r²SCAN+rVV10's energy from the gas was off by 0.38 eV on average (70% of their mean size), and too low in 16. In a related check of 14 measured bonds of H, O, Cl and I atoms to metals, r²SCAN+rVV10 overbound by a mean 12% (28% in the four with a halogen), where RPBE erred by 5%. RPBE has no dispersion term, so can put a state that dispersion binds, as it does a large adsorbed molecule, far too high. The methods' agreement is therefore also counted without it."], "members": [{"member": "CCl₄", "note": "A path with no barrier was found."}, {"member": "CF₄", "note": "Its own record lists a doubt.", "r²SCAN+rVV10": 1.23, "rev-vdW-DF2": 1.1, "RPBE": 1.27}, {"member": "CH₃Cl", "note": "A form with the Cl on one W lies 0.02 eV below the path's start in r²SCAN+rVV10, and 0.05 and 0.16 eV below it in rev-vdW-DF2 and RPBE, so from it the barriers are that much higher.", "r²SCAN+rVV10": 0.25}, {"member": "CH₃F", "r²SCAN+rVV10": 0.82, "rev-vdW-DF2": 0.74, "RPBE": 0.74}, {"member": "ClF₃", "note": "A path with no barrier was found."}, {"member": "Cl₂", "note": "A path with no barrier was found."}, {"member": "HBr", "note": "A path with no barrier was found."}, {"member": "HCl", "note": "A path with no barrier was found."}, {"member": "HF", "r²SCAN+rVV10": 0.09, "rev-vdW-DF2": 0.08, "RPBE": 0.13}, {"member": "NF₃", "note": "Its path leads to F (on 1 W) + NF₂ (on 1 W), in a form 4.99 eV above the lowest product found in r²SCAN+rVV10 (one with other fragments). The barrier to that one wasn't calculated.", "r²SCAN+rVV10": 0.02, "rev-vdW-DF2": -0.02, "RPBE": 0.02}, {"member": "O₂", "note": "A path with no barrier was found."}, {"member": "O₃", "note": "A path with no barrier was found."}, {"member": "SF₆", "note": "Its own record lists a doubt. Its path leads to 3 F (each on 1 W) + SF₃ (near the surface, with no covalent bond to it), in a form 2.40 eV above the lowest product found in r²SCAN+rVV10. The barrier to that one wasn't calculated.", "r²SCAN+rVV10": 0.15, "rev-vdW-DF2": 0.02, "RPBE": 0.31}, {"member": "XeF₂", "note": "A path with no barrier was found."}]}, {"quantity": "the largest rise on the whole way from the reactants to the products, any desorption included, in eV", "methods_and_checks": ["Plane-wave PAW DFT on slabs in the DFT code, with no zero-point terms. A learned potential proposed the structures, r²SCAN+rVV10 converged them, and any other method is a single point on those. This sort of step hasn't been checked against measurements. Where 17 saddles from the same search were set against experiments, mostly for small molecules on silicon and metals, r²SCAN+rVV10's energy from the gas was off by 0.38 eV on average (70% of their mean size), and too low in 16. In a related check of 14 measured bonds of H, O, Cl and I atoms to metals, r²SCAN+rVV10 overbound by a mean 12% (28% in the four with a halogen), where RPBE erred by 5%. RPBE has no dispersion term, so can put a state that dispersion binds, as it does a large adsorbed molecule, far too high. The methods' agreement is therefore also counted without it."], "members": [{"member": "CCl₄", "note": "No saddle was found. Its own record lists a doubt.", "r²SCAN+rVV10": 0.0}, {"member": "CF₄", "note": "Its own record lists a doubt.", "r²SCAN+rVV10": 1.23, "rev-vdW-DF2": 1.1, "RPBE": 1.41}, {"member": "CH₃Cl", "note": "A form with the Cl on one W lies 0.02 eV below the path's start in r²SCAN+rVV10, and 0.05 and 0.16 eV below it in rev-vdW-DF2 and RPBE, so from it the barriers are that much higher.", "r²SCAN+rVV10": 0.25}, {"member": "CH₃F", "r²SCAN+rVV10": 0.82, "rev-vdW-DF2": 0.74, "RPBE": 0.87}, {"member": "ClF₃", "note": "No saddle was found. Its own record lists a doubt.", "r²SCAN+rVV10": 0.0}, {"member": "Cl₂", "note": "No saddle was found.", "r²SCAN+rVV10": 0.0}, {"member": "HBr", "note": "A path with no barrier was found. The rise from the adsorbed complex is unknown."}, {"member": "HCl", "note": "No saddle was found.", "r²SCAN+rVV10": 0.0}, {"member": "HF", "r²SCAN+rVV10": 0.09, "rev-vdW-DF2": 0.08, "RPBE": 0.13}, {"member": "NF₃", "note": "Its path leads to F (on 1 W) + NF₂ (on 1 W), in a form 4.99 eV above the lowest product found in r²SCAN+rVV10 (one with other fragments). The barrier to that one wasn't calculated.", "r²SCAN+rVV10": 0.02, "rev-vdW-DF2": 0.0, "RPBE": 0.25}, {"member": "O₂", "note": "A path with no barrier was found. The rise from the adsorbed complex is unknown."}, {"member": "O₃", "note": "No saddle was found. Its own record lists a doubt.", "r²SCAN+rVV10": 0.0}, {"member": "SF₆", "note": "Its own record lists a doubt. Its path leads to 3 F (each on 1 W) + SF₃ (near the surface, with no covalent bond to it), in a form 2.40 eV above the lowest product found in r²SCAN+rVV10. The barrier to that one wasn't calculated.", "r²SCAN+rVV10": 0.15, "rev-vdW-DF2": 0.02, "RPBE": 0.48}, {"member": "XeF₂", "note": "No saddle was found.", "r²SCAN+rVV10": 0.0}]}, {"quantity": "the saddle's energy from the gas, in eV", "methods_and_checks": ["Plane-wave PAW DFT on slabs in the DFT code, with no zero-point terms. A learned potential proposed the structures, r²SCAN+rVV10 converged them, and any other method is a single point on those. This sort of step hasn't been checked against measurements. Where 17 saddles from the same search were set against experiments, mostly for small molecules on silicon and metals, r²SCAN+rVV10's energy from the gas was off by 0.38 eV on average (70% of their mean size), and too low in 16. In a related check of 14 measured bonds of H, O, Cl and I atoms to metals, r²SCAN+rVV10 overbound by a mean 12% (28% in the four with a halogen), where RPBE erred by 5%. RPBE has no dispersion term, so can put a state that dispersion binds, as it does a large adsorbed molecule, far too high. The methods' agreement is therefore also counted without it."], "members": [{"member": "CCl₄", "note": "A path with no barrier was found."}, {"member": "CF₄", "note": "Its own record lists a doubt.", "r²SCAN+rVV10": 1.01, "rev-vdW-DF2": 0.97, "RPBE": 1.41}, {"member": "CH₃Cl", "note": "A form with the Cl on one W lies 0.02 eV below the path's start in r²SCAN+rVV10, and 0.05 and 0.16 eV below it in rev-vdW-DF2 and RPBE, so from it the barriers are that much higher.", "r²SCAN+rVV10": -0.5, "rev-vdW-DF2": -0.38}, {"member": "CH₃F", "r²SCAN+rVV10": 0.35, "rev-vdW-DF2": 0.41, "RPBE": 0.87}, {"member": "ClF₃", "note": "A path with no barrier was found."}, {"member": "Cl₂", "note": "A path with no barrier was found."}, {"member": "HBr", "note": "A path with no barrier was found."}, {"member": "HCl", "note": "A path with no barrier was found."}, {"member": "HF", "r²SCAN+rVV10": -0.33, "rev-vdW-DF2": -0.22, "RPBE": 0.13}, {"member": "NF₃", "note": "Its path leads to F (on 1 W) + NF₂ (on 1 W), in a form 4.99 eV above the lowest product found in r²SCAN+rVV10 (one with other fragments). The barrier to that one wasn't calculated.", "r²SCAN+rVV10": -0.51, "rev-vdW-DF2": -0.4, "RPBE": 0.25}, {"member": "O₂", "note": "A path with no barrier was found."}, {"member": "O₃", "note": "A path with no barrier was found."}, {"member": "SF₆", "note": "Its own record lists a doubt. Its path leads to 3 F (each on 1 W) + SF₃ (near the surface, with no covalent bond to it), in a form 2.40 eV above the lowest product found in r²SCAN+rVV10. The barrier to that one wasn't calculated.", "r²SCAN+rVV10": -0.12, "rev-vdW-DF2": -0.17, "RPBE": 0.48}, {"member": "XeF₂", "note": "A path with no barrier was found."}]}, {"quantity": "the reaction energy, in eV", "methods_and_checks": ["Plane-wave PAW DFT on slabs in the DFT code, with no zero-point terms. A learned potential proposed the structures, r²SCAN+rVV10 converged them, and any other method is a single point on those. This sort of step hasn't been checked against measurements. Where 17 saddles from the same search were set against experiments, mostly for small molecules on silicon and metals, r²SCAN+rVV10's energy from the gas was off by 0.38 eV on average (70% of their mean size), and too low in 16. In a related check of 14 measured bonds of H, O, Cl and I atoms to metals, r²SCAN+rVV10 overbound by a mean 12% (28% in the four with a halogen), where RPBE erred by 5%. RPBE has no dispersion term, so can put a state that dispersion binds, as it does a large adsorbed molecule, far too high. The methods' agreement is therefore also counted without it. A member's note names its product. In a plain one just one of the gas's bonds has parted, no halogen has taken the site of one of the surface's anions, and no two of those have bonded. A product that has reacted further can lie far lower, and so doesn't compare with plain ones."], "members": [{"member": "CCl₄", "note": "Its own record lists a doubt. Its path ends as CCl (on 3 W) + 3 Cl (each on 3 W). That has reacted further, for -9.36 eV in r²SCAN+rVV10, and the value is to the lowest product found that hasn't. The lowest product found with no other bond of the gas parted is CCl₃ (on 3 W) + Cl (on 3 W). Off the path, one of the potential's adsorbed complexes fell in DFT to CCl (on 4 W) + 3 Cl (each on 3 W), for a lower reaction energy, of -9.70 eV in r²SCAN+rVV10, which includes any change in the surface's own bonds.", "r²SCAN+rVV10": -4.63, "rev-vdW-DF2": -4.19, "RPBE": -2.67}, {"member": "CF₄", "note": "Its own record lists a doubt. Its path ends as CF₂ (on 1 W) + 2 F (each on 1 W). That has reacted further, for -2.73 eV in r²SCAN+rVV10, and the value is to the lowest product found that hasn't. The lowest product found with no other bond of the gas parted is CF₃ (on 3 W) + F (on 2 W).", "r²SCAN+rVV10": -2.09, "rev-vdW-DF2": -1.84, "RPBE": -0.89}, {"member": "CH₃Cl", "note": "Its path ends as CH₃ (on 3 W) + Cl (on 3 W).", "r²SCAN+rVV10": -3.5, "rev-vdW-DF2": -3.08, "RPBE": -2.09}, {"member": "CH₃F", "note": "Its path ends as CH₃ (on 3 W) + F (on 1 W). It's to the lowest product found, which is at another bond or site than the path. The path's own is -2.90 eV in r²SCAN+rVV10. r²SCAN+rVV10 chose that product, and in RPBE the record's other one is lower. The lowest product found with no other bond of the gas parted is CH₃ (on 3 W) + F (on 2 W).", "r²SCAN+rVV10": -2.96, "rev-vdW-DF2": -2.58, "RPBE": -1.77}, {"member": "ClF₃", "note": "Its own record lists a doubt. The value isn't for a plain product, since three of the gas's bonds have parted. A separate search gave no usable product with just one of the gas's bonds parted. Its path ends as Cl (on 3 W) + F (on 1 W) + 2 F (each on 2 W). It's to the lowest product found, which is at another bond or site than the path. The path's own is -13.03 eV in r²SCAN+rVV10. The lowest product found with the same fragments as the path's end is Cl (on 3 W) + 2 F (each on 2 W) + F (on 3 W).", "r²SCAN+rVV10": -13.32, "rev-vdW-DF2": -12.21, "RPBE": -10.85}, {"member": "Cl₂", "note": "Its path ends as 2 Cl (each on 3 W).", "r²SCAN+rVV10": -6.22, "rev-vdW-DF2": -5.66, "RPBE": -4.69}, {"member": "HBr", "note": "Its path ends as Br (on 3 W) + H (on 3 W).", "r²SCAN+rVV10": -3.29, "rev-vdW-DF2": -2.91, "RPBE": -2.28}, {"member": "HCl", "note": "Its path ends as Cl (on 3 W) + H (on 3 W).", "r²SCAN+rVV10": -3.03, "rev-vdW-DF2": -2.68, "RPBE": -2.05}, {"member": "HF", "note": "Its path ends as F (on 1 W) + H (on 2 W). It's to the lowest product found, which is at another bond or site than the path. The path's own is -2.03 eV in r²SCAN+rVV10. The lowest product found is F (on 2 W) + H (on 3 W).", "r²SCAN+rVV10": -2.19, "rev-vdW-DF2": -1.89, "RPBE": -1.43}, {"member": "NF₃", "note": "The value isn't for a plain product, since two of the gas's bonds have parted. Its path ends as F (on 1 W) + NF₂ (on 1 W). It's to the lowest product found, which has other fragments than the path's end. The path's own is -4.17 eV in r²SCAN+rVV10. The lowest product found in which two of the gas's bonds have parted is 2 F (each on 2 W) + NF (on 3 W). DFT also met a lower product, in which more of the gas's bonds have parted, for a reaction energy of -12.40 eV in r²SCAN+rVV10. The lowest product found with just one bond parted gives -4.35 eV in r²SCAN+rVV10, but has a poor site or pose, and from a better one its fragments parted further as DFT relaxed them.", "r²SCAN+rVV10": -9.16, "rev-vdW-DF2": -8.57, "RPBE": -7.43}, {"member": "O₂", "note": "Its path ends as 2 O (each on 3 W).", "r²SCAN+rVV10": -8.95, "rev-vdW-DF2": -8.55, "RPBE": -7.54}, {"member": "O₃", "note": "Its own record lists a doubt. The value isn't for a plain product, since two of the gas's bonds have parted. Its path ends as 3 O (each on 3 W). It's to the lowest product found, which is at another bond or site than the path. The path's own is -14.95 eV in r²SCAN+rVV10. The lowest product found with the same fragments as the path's end is another form of 3 O (each on 3 W). The lowest product found with just one bond parted gives -7.80 eV in r²SCAN+rVV10, but has its O₂ on end or unbound.", "r²SCAN+rVV10": -15.34, "rev-vdW-DF2": -14.28, "RPBE": -12.92}, {"member": "SF₆", "note": "Its own record lists a doubt. The value isn't for a plain product, since three of the gas's bonds have parted. A separate search gave no usable product with just one of the gas's bonds parted. Its path ends as 3 F (each on 1 W) + SF₃ (near the surface, with no covalent bond to it), where the SF₃ is held as a cation, with a Bader charge of +0.7. It's to the lowest product found, which is at another bond or site than the path. The path's own is -4.28 eV in r²SCAN+rVV10. The lowest product found with the same fragments as the path's end is 2 F (each on 2 W) + F (on 3 W) + SF₃ (on 1 W). DFT also met a lower product, in which more of the gas's bonds have parted, for a reaction energy of -14.74 eV in r²SCAN+rVV10.", "r²SCAN+rVV10": -6.67, "rev-vdW-DF2": -6.41, "RPBE": -5.28}, {"member": "XeF₂", "note": "Its path ends as F (on 1 W) + XeF (on 3 W). It's to the lowest product found, which is at another bond or site than the path. The path's own is -3.53 eV in r²SCAN+rVV10. r²SCAN+rVV10 chose that product, and in RPBE the record's other one is lower. The lowest product found with no other bond of the gas parted is F (on 2 W) + XeF (on 2 W).", "r²SCAN+rVV10": -3.62, "rev-vdW-DF2": -3.26, "RPBE": -2.52}], "agreement": {"margin": 0.03, "all methods but RPBE": {"on_each_member's_sign": {"agree": 14, "disagree": 0}, "on_each_pair's_order": {"agree": 90, "disagree": 0, "too_close_to_tell": 1}}, "all methods": {"on_each_member's_sign": {"agree": 14, "disagree": 0}, "on_each_pair's_order": {"agree": 89, "disagree": 2}}, "rev-vdW-DF2 against r²SCAN+rVV10": {"on_each_member's_sign": {"agree": 14, "disagree": 0}, "on_each_pair's_order": {"agree": 90, "disagree": 0, "too_close_to_tell": 1}, "mean_difference": 0.49, "mean_absolute_difference_as_percent_of_the_mean_size": 8.1, "mean_absolute_difference_in_changes_between_members_as_percent_of_their_mean_size": 5.9}, "RPBE against r²SCAN+rVV10": {"on_each_member's_sign": {"agree": 14, "disagree": 0}, "on_each_pair's_order": {"agree": 89, "disagree": 2}, "mean_difference": 1.47, "mean_absolute_difference_as_percent_of_the_mean_size": 24.2, "mean_absolute_difference_in_changes_between_members_as_percent_of_their_mean_size": 12.8}}}, {"quantity": "the adsorption energy, in eV", "methods_and_checks": ["Plane-wave PAW DFT on slabs in the DFT code, with no zero-point terms. A learned potential proposed the structures, r²SCAN+rVV10 converged them, and any other method is a single point on those. This sort of step hasn't been checked against measurements. Where 17 saddles from the same search were set against experiments, mostly for small molecules on silicon and metals, r²SCAN+rVV10's energy from the gas was off by 0.38 eV on average (70% of their mean size), and too low in 16. In a related check of 14 measured bonds of H, O, Cl and I atoms to metals, r²SCAN+rVV10 overbound by a mean 12% (28% in the four with a halogen), where RPBE erred by 5%. RPBE has no dispersion term, so can put a state that dispersion binds, as it does a large adsorbed molecule, far too high. The methods' agreement is therefore also counted without it."], "members": [{"member": "CF₄", "note": "Its own record lists a doubt.", "r²SCAN+rVV10": -0.22, "rev-vdW-DF2": -0.13, "RPBE": 0.14}, {"member": "CH₃Cl", "r²SCAN+rVV10": -0.75, "rev-vdW-DF2": -0.6, "RPBE": 0.1}, {"member": "CH₃F", "r²SCAN+rVV10": -0.47, "rev-vdW-DF2": -0.33, "RPBE": 0.13}, {"member": "HBr", "r²SCAN+rVV10": -0.52, "rev-vdW-DF2": -0.44, "RPBE": 0.02}, {"member": "HF", "r²SCAN+rVV10": -0.41, "rev-vdW-DF2": -0.3, "RPBE": -0.01}, {"member": "NF₃", "r²SCAN+rVV10": -0.52, "rev-vdW-DF2": -0.38, "RPBE": 0.23}, {"member": "O₂", "r²SCAN+rVV10": -1.39, "rev-vdW-DF2": -1.6, "RPBE": -1.14}, {"member": "SF₆", "note": "Its own record lists a doubt.", "r²SCAN+rVV10": -0.28, "RPBE": 0.17}]}]}